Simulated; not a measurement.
{"formula": "Sr4MnAs4", "space_group": "P4_2/nmc", "property": "magnetic ground state among collinear orders", "method": {"name": "r²SCAN+rVV10", "program": "dft", "known_error": "On metals of V to Ni other than oxides and halides in our tests, it told rightly whether a magnet has a net moment or is an antiferromagnet in 82 of 96, made strong magnets' net moments 14% too large on average, and gave moments to 13 of 22 that have no magnetic order. Its competing phases and elements may have used any of our builds. Put on one zero, their energies agreed within 0.13 meV per atom in nine of ten, but about one magnetic run in fifty ended in another state."}, "notes": ["The moments are spins alone, and a site's is that within a sphere whose radius is about 0.4 of its atom's shortest bond.", "The polarisation is averaged over about 0.1 eV.", "r²SCAN+rVV10 can give a metal moments that are too large, or that the real one lacks, and can choose the wrong order."], "caution": "Some of these results are doubtful; see the notes after them.", "values": {"magnetic_order": "ferromagnetic", "kind_of_order_is_decided_in_this_method": true, "net_moment_μB_per_formula_unit": 3.0, "magnetisation_T": 0.13, "site_moments_μB": {"Mn": 3.35, "As": -0.11}, "spin_polarisation_at_fermi_level_percent": 100, "whole_band_gap_of_the_insulating_spin_eV": 1.44, "list_of_orders": [{"order": "parallel spins", "energy_meV_per_magnetic_atom": 0}, {"order": "spins opposed in half of the Mn–Mn pairs at 6.48 Å and 1/4 at 7.12 Å", "energy_meV_per_magnetic_atom": 34}, {"order": "spins opposed in all of the Mn–Mn pairs at 6.48 Å and half at 7.12 Å", "energy_meV_per_magnetic_atom": 62}, {"order": "spins opposed in none of the Mn–Mn pairs at 6.48 Å and half at 7.12 Å", "energy_meV_per_magnetic_atom": 96}]}, "structure": {"origin_choice": 2, "cell": {"a": 8.961, "c": 6.482}, "sites": [["Sr", "8g", 0.25, 0.0205, 0.5663], ["Mn", "2a", 0.75, 0.25, 0.75], ["As", "8g", 0.25, 0.5215, 0.0522]], "relaxed_in": "r²SCAN+rVV10", "starting_structure": "a calculated one from the Alexandria database"}, "ground_state": {"method": "r²SCAN+rVV10", "program": "dft", "energy_above_hull_meV_per_atom": 79}, "notes_on_the_results": {"notes": ["By their coarse meshes of k-points, the list's energies can be several meV off.", "This is the lowest state found from five collinear starts. The list's distances and energies, per Mn, are from rougher runs with fewer k-points, on the structure relaxed from parallel spins. With the two compared states relaxed and with the full k-points, the best other state lies 32 meV per Mn higher. The best other state turns over less often than the simplest orders do, as with two layers up and two down, or unevenly, as with one spin in four. Against parallel spins, the lowest of the simplest lies at +94 meV per Mn with the full k-points. The list leaves out further states, from +170 up.", "It is a half-metal, with its gap in the minority spin."]}}